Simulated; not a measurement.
{"formula": "PrZr3F15", "space_group": "R3m", "property": "electric field gradients and quadrupole couplings", "method": {"name": "r²SCAN", "program": "our DFT code", "known_error": "In our tests on 74 crystals, 83 quadrupole couplings of various elements lay typically 10% from the measured ones, and within 25% four times in five, though small ones can be far off."}, "notes": ["The gradients are for atoms at rest. Vzz is the tensor's principal value of largest size. A coupling is the size of eQVzz/h, for the isotope's tabulated quadrupole moment Q (Stone, IAEA, INDC(NDS)-0833, 2021). A site's number counts its element's sites in the structure's order.", "Any hyperfine field from the 4f moments of Pr is left out.", "The remaining notes are on the crystal's structure and ground state.", "Pr is calculated as trivalent, with its 4f electrons held in the core, so their moment and levels are left out. Its PAW file is pslibrary's, regenerated with an added f projector that was set by agreement with VASP.", "Pr's filled 4f level can really lie above the anions' bands, and narrow the gap greatly.", "The gap in r²SCAN is usually too narrow, unless a real 4f level lies inside it."], "caution": "Some of these results are doubtful; see the notes after them.", "values": {"sites": {"Pr": {"Vzz_1e21_V_per_m2": null}, "Zr": {"Vzz_1e21_V_per_m2": 9.59, "asymmetry": 0.88, "Vzz_axis": "at right angles to c", "isotope": "91Zr", "quadrupole_coupling_size_MHz": 40.8, "highest_NQR_line_MHz": 11.0}, "F1": {"Vzz_1e21_V_per_m2": 4.77, "asymmetry": 0.1}, "F2": {"Vzz_1e21_V_per_m2": 7.68, "asymmetry": 0.69}, "F3": {"Vzz_1e21_V_per_m2": 3.78, "asymmetry": 0.24}, "F4": {"Vzz_1e21_V_per_m2": 9.96, "asymmetry": 0.11}}}, "structure": {"cell": {"a": 12.355, "c": 6.183}, "sites": [["Pr", "3a", 0, 0, 0.0016], ["Zr", "9b", 0.1439, 0.8561, 0.496], ["F", "9b", 0.0741, 0.9259, 0.2868], ["F", "9b", 0.0794, 0.9206, 0.7359], ["F", "9b", 0.2197, 0.7803, 0.6797], ["F", "18c", 0.0803, 0.3748, 0.2725]], "relaxed_in": "r²SCAN", "starting_structure": "a measured one from the Crystallography Open Database"}, "ground_state": {"method": "r²SCAN", "program": "our DFT code", "energy_above_hull_meV_per_atom": 16, "magnetic_order_without_4f_moments": "none"}, "notes_on_the_results": {"notes": ["In 10²¹ V/m², Vzz comes out as −6.41 (asymmetry 0.00) at Pr. That isn't given as a value, since the 4f electrons are frozen as a round shell, which leaves out their own gradient.", "Where the asymmetry is near 1, Vzz's sign and axis say little."]}, "run_times": {"this_property": ["Our DFT code, r²SCAN single point with electric field gradients (19 atoms, 135 k-points): 27 s on 4 vCPUs (AMD EPYC)."]}}